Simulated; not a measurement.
{"formula": "Ti3O5", "space_group": "P2/c", "property": "magnetic ground state among collinear orders", "method": {"name": "r²SCAN+U (U = 1.4 eV on Ti)", "program": "dft", "known_error": "On oxides and halides with a U in our tests, it told rightly whether a magnet has a net moment or is an antiferromagnet in 158 of 184, missed measured ordered moments by 0.3 μB on average, and gave an order to 10 of 11 that really have none. Its competing phases and elements may have used one too. Put on one zero, their energies agreed within 0.13 meV per atom in nine of ten, but about one magnetic run in fifty ended in another state."}, "notes": ["The moments are spins alone, and a site's is that within a sphere whose radius is about 0.4 of its atom's shortest bond.", "A label such as Ti1 counts that element's sites, in the structure's order.", "A U can give moments to a compound with one d electron that really has none, as it does the metal SrVO₃, and VO₂, whose ions really pair."], "caution": "Some of these results are doubtful; see the notes after them.", "values": {"magnetic_order": "antiferromagnetic", "kind_of_order_is_decided_in_this_method": true, "net_moment_μB_per_formula_unit": 0.0, "site_moments_μB": {"Ti1": [0.63, -0.63], "Ti2": [0.63, -0.63]}, "list_of_orders": [{"order": "spins opposed in none of the Ti1–Ti1 pairs at 2.91 Å, all of the Ti1–Ti2 pairs at 3.03 Å, none at 3.07 Å, none at 3.60 Å, all at 3.79 Å and none at 3.82 Å", "energy_meV_per_magnetic_atom": -8.1}, {"order": "spins opposed in none of the Ti1–Ti1 pairs at 2.91 Å, all of the Ti1–Ti2 pairs at 3.03 Å, none at 3.07 Å, all at 3.60 Å, all at 3.79 Å and none at 3.82 Å", "energy_meV_per_magnetic_atom": -7.3}, {"order": "spins opposed in all of the Ti1–Ti1 pairs at 2.91 Å, all of the Ti1–Ti2 pairs at 3.03 Å, none at 3.07 Å, none at 3.60 Å, none at 3.79 Å and all at 3.82 Å", "energy_meV_per_magnetic_atom": -6.0}, {"order": "the ground state's order (spins opposed in all of the Ti1–Ti1 pairs at 2.91 Å, all of the Ti1–Ti2 pairs at 3.03 Å, all at 3.07 Å, all at 3.60 Å, none at 3.79 Å and none at 3.82 Å)", "energy_meV_per_magnetic_atom": -2.7}, {"order": "parallel spins", "energy_meV_per_magnetic_atom": 0}]}, "structure": {"cell": {"a": 7.153, "b": 5.14, "c": 10.041, "beta": 108.79}, "sites": [["Ti", "4g", 0.1577, 0.2355, 0.3833], ["Ti", "4g", 0.2519, 0.2498, 0.7544], ["Ti", "4g", 0.3424, 0.2535, 0.1193], ["O", "2e", 0, 0.9426, 0.25], ["O", "2f", 0.5, 0.5398, 0.25], ["O", "4g", 0.1231, 0.3973, 0.1758], ["O", "4g", 0.2195, 0.0819, 0.5667], ["O", "4g", 0.2851, 0.4054, 0.9464], ["O", "4g", 0.396, 0.092, 0.3345]], "relaxed_in": "r²SCAN+U (U = 1.4 eV on Ti)", "starting_structure": "a measured one from the Crystallography Open Database"}, "ground_state": {"method": "r²SCAN+U", "program": "dft", "energy_above_hull_meV_per_atom": 0}, "notes_on_the_results": {"notes": ["By their coarse meshes of k-points, the list's energies can be several meV off.", "Spins are opposed in all of the Ti1–Ti1 pairs at 2.89 Å and in all of the Ti1–Ti2 pairs at 2.99 Å. The spins form alternating (111) layers, 1.6 to 1.9 Å apart.", "No state is clearly lower than this one, of those found from 63 collinear starts. The list's distances and energies, per magnetic atom, are from rougher runs with fewer k-points, on the structure relaxed from parallel spins. With the two compared states relaxed and with the full k-points, this state lies 15.2 meV per magnetic atom below parallel spins. The list leaves out further states, from −4.1 up. The atoms that count as magnetic here are 2/3 of the Ti.", "This order ends lower than in the list, after a relaxation that shifts atoms by up to 0.05 Å.", "The electrons with a U may settle in several states, and this is the lowest that a search found in this cell."]}}